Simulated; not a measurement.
{"film": "amorphous In–Ga–Zn oxide (In:Ga:Zn = 2:1:1)", "defect": "an oxygen vacancy", "method": "Plane-wave PAW DFT in VASP 6.6.1, with the potentials In_d, Ga_d_GW, Zn, O and H, at 450 eV, in a periodic amorphous cell of about 72 metal atoms, made self-consistent at the one k-point (¼, ¼, ¼). Each run begins with a rough one in PBEsol, which in a charged cell gives a BRMIX warning, as it starts from neutral atoms. Every run is a single point at a structure that r²SCAN relaxed in our DFT code, in a cell that a learned potential had quenched. A defect's structure is a minimum from a search about one site. It needn't be the lowest there, nor its charge the stable one. The cell has one defect for about 100 O, and a uniform background cancels any charge. Its O are matched to the perfect film's by the least movement, which also names any vacant site, and a distance from the defect is from the nearest of that site and its H. The O K edge is the absorption of X-rays by one O's 1s electron, in the dipole approximation, as the mean of three polarisations. The cell is made self-consistent, without spin, with a whole 1s electron or half of one taken from that O and from the cell, in the meta-GGA r²SCAN or LAK. With that density held, the empty levels are found at four special k-points. A line's energy is its level, plus the cost in total energy of the whole hole in the same functional, plus one constant for each method, which puts crystalline ZnO's highest peak at 537.6 eV, the median of seven published spectra, which span 1.1 eV. Lines are Gaussians, 1 eV wide at half height, and there are no vibrations or excitations of a second electron. Everything is for 528 to 548 eV. The edge is where the cross-section first reaches 0.25 Mb, the mean energy is weighted by it, and a peak is a maximum that stands out by 3% of the highest. An initial-state shift is the depth of r²SCAN's 1s level with no hole, less the mean in the perfect cell. For that, the levels of the half of the atoms that lie furthest from the defect are aligned with the perfect cell's. The O is the hydroxyl's, or at a vacancy the one within 4 Å whose level the vacancy changes most, up or down. It's compared with the O at the same site of the perfect film. A film's spectrum would be the mean over all its O. The initial-state shifts aren't corrected for the charged defect's periodic images or background. In, Ga and Zn count as bonded to O within 2.65, 2.35 and 2.5 Å, and to H within 2.45, 2.2 and 2.25, and H to O within 1.3.", "film's_making": "The film is modelled by 8 cubic, periodic and stoichiometric cells of 171 atoms, with no surface and no hydrogen of their own. A learned potential cooled each from a melt, at 10 K/ps from 1,900 to 700 K, at no pressure. r²SCAN relaxed the cells to zero pressure, though a cube keeps a shear stress of about 1 GPa, and aged them: it put a vacancy (neutral, and +2) or a proton at each O, or a hydride beside each metal atom, relaxed, undid that and relaxed again, and kept any form that was over 0.04 eV lower with no O–O or metal–metal bond. A wider search can still find lower ones. A sputtered or ALD film isn't made so, and its structure may differ.", "known_errors": "At three sites in r²SCAN with a whole hole, a 3×3×3 mesh in place of the four k-points changed the cross-section by 1% on average, and moved the edge and peaks by at most 0.1 eV, though a faint peak can come or go. No larger cell was tried, and no second code has repeated a spectrum.", "lab_check": "Six measured peaks of crystalline β-Ga₂O₃, In₂O₃ and Mg(OH)₂ were compared with our nearest ones. On the scale that we had fixed beforehand, from the highest peaks of ZnO and MgO, r²SCAN's with a whole hole were 1.0 eV off on average, or 30% of the peaks' spacing, which misses our bar of 15%. That matched different peaks of MgO, so after seeing the spectra we set the scale here on ZnO alone. On it the miss is 0.5 eV (15%) with a whole hole in either functional, which is no fresh test. Half a hole does as well on the oxides, but gives no separate first peak in the hydroxide. The heights weren't checked, and we found no measured spectrum of a film like these or of a defect.", "series": "O K edges: oxygen vacancies in amorphous In–Ga–Zn oxide (In:Ga:Zn = 2:1:1)", "cell": {"name": "cell 3, site 140", "atoms_with_no_defect": "In36 Ga18 Zn18 O99", "side_Å": 13.0, "film's_density_g/cm³": 6.1}, "charge": "+2", "metals_about_the_vacant_site_in_the_perfect_film": "In3Zn", "atoms_within_4_Å_of_the_defect_or_described_below,_by_their_numbers_in_this_cell,_xyz_in_Å": "the vacant site: 0.00 0.00 0.00; O 169: 0.07 0.26 1.90; In 21: 0.49 -1.63 1.21; O 108: -0.62 0.51 -2.07; In 18: -0.06 2.17 -1.10; O 152: 0.04 -2.41 -0.67; Zn 67: 0.24 -1.22 -2.22; O 151: 2.44 -0.94 0.76; In 28: -1.85 1.02 1.80; O 167: -2.98 0.04 0.26; Zn 68: 1.54 1.43 2.22; O 123: -1.40 2.66 0.62; O 159: 1.28 2.81 0.39; Zn 56: 3.06 0.00 -0.77; O 102: 2.25 1.53 -1.75; O 109: -1.67 -2.35 1.65; O 143: 2.08 -1.77 -2.15; Zn 60: -1.03 -3.75 0.11; Ga 39: -1.94 0.29 -3.37", "about_this_form": ["The film doesn't go back once this defect is undone, so its changes include a lasting rearrangement."], "O": "atom 152", "is": "the most changed O within 4 Å", "neighbours_(and_how_many_O_each_metal_has)": "Zn at 1.89 Å (4 O), Zn at 1.96 Å (4 O), In at 2.09 Å (5 O), Zn at 2.19 Å (5 O)", "from_the_defect_Å": 2.5, "in_the_perfect_film": "Ga at 1.81 Å (4 O), Zn at 1.93 Å (4 O), Zn at 1.98 Å (4 O)", "moved_from_there_Å": 1.45, "initial-state_shift_in_r²SCAN_eV": -0.4, "of_which_the_change_from_the_perfect_film_eV": -0.45, "absorption_in_the_perfect_film": {"cross-section_in_Mb_at_every_0.5_eV_from_528_eV": {"r²SCAN, whole hole": "0.00 0.00 0.00 0.00 0.00 0.01 0.02 0.07 0.17 0.37 0.59 0.75 0.89 0.97 1.01 1.08 1.08 0.97 0.83 0.72 0.68 0.67 0.59 0.55 0.55 0.58 0.55 0.42 0.33 0.32 0.32 0.33 0.31 0.28 0.29 0.30 0.30 0.34 0.39 0.39 0.36", "r²SCAN, half a hole": "0.00 0.00 0.00 0.00 0.00 0.02 0.04 0.09 0.17 0.32 0.48 0.64 0.79 0.88 0.93 1.06 1.16 1.14 1.03 0.94 0.99 0.94 0.83 0.76 0.77 0.80 0.67 0.51 0.45 0.43 0.43 0.40 0.35 0.34 0.35 0.34 0.37 0.42 0.43 0.41 0.39", "LAK, whole hole": "0.00 0.00 0.00 0.00 0.00 0.01 0.03 0.08 0.21 0.41 0.62 0.80 0.93 0.97 0.99 1.01 0.99 0.89 0.78 0.69 0.66 0.65 0.58 0.53 0.53 0.57 0.54 0.40 0.32 0.31 0.31 0.31 0.29 0.27 0.29 0.30 0.30 0.34 0.38 0.37 0.35"}, "peaks_in_eV_(and_Mb)": {"r²SCAN, whole hole": "535.8 (1.09), 540.6 (0.58), 547.2 (0.39)", "r²SCAN, half a hole": "536.1 (1.16), 538.1 (0.99), 540.4 (0.80), 546.8 (0.43)", "LAK, whole hole": "535.6 (1.01), 540.6 (0.57), 547.1 (0.38)"}, "edge_eV": {"r²SCAN, whole hole": 532.22, "r²SCAN, half a hole": 532.29, "LAK, whole hole": 532.12}, "mean_energy_eV": {"r²SCAN, whole hole": 538.47, "r²SCAN, half a hole": 538.83, "LAK, whole hole": 538.4}}, "absorption_with_the_defect": {"cross-section_in_Mb_at_every_0.5_eV_from_528_eV": {"r²SCAN, whole hole": "0.00 0.00 0.00 0.00 0.01 0.05 0.10 0.16 0.27 0.47 0.63 0.73 0.91 0.97 0.91 0.86 0.77 0.70 0.82 0.88 0.77 0.59 0.47 0.42 0.42 0.47 0.47 0.45 0.45 0.45 0.44 0.40 0.40 0.45 0.44 0.39 0.36 0.39 0.45 0.44 0.40", "r²SCAN, half a hole": "0.00 0.00 0.00 0.01 0.04 0.08 0.13 0.19 0.31 0.45 0.54 0.71 0.90 0.95 0.96 0.99 0.85 0.84 0.98 1.06 0.97 0.79 0.64 0.56 0.58 0.58 0.55 0.53 0.53 0.53 0.49 0.48 0.53 0.54 0.49 0.43 0.43 0.49 0.50 0.46 0.45", "LAK, whole hole": "0.00 0.00 0.00 0.00 0.02 0.05 0.11 0.19 0.34 0.55 0.67 0.77 0.89 0.87 0.83 0.80 0.72 0.74 0.90 0.85 0.66 0.51 0.42 0.39 0.39 0.44 0.44 0.43 0.44 0.44 0.43 0.40 0.39 0.44 0.42 0.38 0.35 0.38 0.45 0.43 0.39"}, "peaks_in_eV_(and_Mb)": {"r²SCAN, whole hole": "534.4 (0.98), 537.4 (0.89), 540.7 (0.48), 544.6 (0.45), 547.2 (0.46)", "r²SCAN, half a hole": "535.4 (1.00), 537.5 (1.06), 540.3 (0.59), 544.3 (0.55), 546.8 (0.50)", "LAK, whole hole": "534.1 (0.90), 537.1 (0.92), 540.8 (0.45), 544.6 (0.44), 547.1 (0.45)"}, "edge_eV": {"r²SCAN, whole hole": 531.93, "r²SCAN, half a hole": 531.78, "LAK, whole hole": 531.74}, "mean_energy_eV": {"r²SCAN, whole hole": 538.75, "r²SCAN, half a hole": 538.93, "LAK, whole hole": 538.65}}, "change_from_the_perfect_film_eV": {"edge": {"r²SCAN, whole hole": -0.29, "r²SCAN, half a hole": -0.51, "LAK, whole hole": -0.38}, "mean energy": {"r²SCAN, whole hole": 0.28, "r²SCAN, half a hole": 0.1, "LAK, whole hole": 0.25}}, "run_times": ["r²SCAN ground state, with core levels and field gradients, in VASP, 2 runs (170 to 171 atoms): 619 to 623 s each on 16 vCPUs (AMD EPYC, Intel Xeon).", "r²SCAN single point with a core hole, and its absorption at that density, in VASP, 2 runs (170 to 171 atoms): 2,336 to 2,495 s each on 16 vCPUs (AMD EPYC).", "r²SCAN single point with half a core hole, and its absorption at that density, in VASP, 2 runs (170 to 171 atoms): 1,414 to 2,076 s each on 16 vCPUs (AMD EPYC, Intel Xeon).", "LAK single point with a core hole, and its absorption at that density, in VASP, 2 runs (170 to 171 atoms): 1,643 to 2,235 s each on 16 vCPUs (AMD EPYC, Intel Xeon).", "LAK ground state, with core levels and field gradients, in VASP, 2 runs (170 to 171 atoms): 622 to 804 s each on 16 vCPUs (AMD EPYC)."]}